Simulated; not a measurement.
{"formula": "CaAg2O4", "space_group": "I4_1/a", "property": "large polarons", "method": {"name": "r²SCAN, by Fröhlich's model and Feynman's solution of it, from the band masses, the Born charges and the vibrations at Γ", "program": "dft", "known_error": "In our tests on six simple semiconductors and halides, the electrons' coupling lay within 20% of the value that follows from measurements in five (listed by Devreese, arXiv:cond-mat/0004497) and was half of it in CuCl (whose measured phonon we took from memory), and holes, edges of d or f bands and compounds of Pb, Bi or Po weren't tested."}, "notes": ["Masses are in electron masses, at the polar phonons' energy from each band edge, and α is the Fröhlich coupling. The model leaves out short-range forces, which can trap a carrier whatever its α.", "Here k is in the reciprocal vectors of the cell that is given.", "The remaining notes are on the crystal's structure and ground state.", "In our tests on oxides and fluorides of Cu or Ag that is beyond divalent, the gap in r²SCAN was typically 45 to 65% narrower than HSE06's, which may itself be too wide."], "caution": "Some of these results are doubtful; see the notes after them.", "values": {"electron_frohlich_coupling": 1.19, "electron_polaron_binding_meV": 58, "electron_polaron_mass_m_e": 2.4, "hole_frohlich_coupling": 1.95, "hole_polaron_binding_meV": 97, "hole_polaron_mass_m_e": 6.0, "mean_longitudinal_polar_phonon_meV": 48}, "structure": {"origin_choice": 2, "cell": {"a": 5.939, "c": 10.056}, "sites": [["Ag", "8c", 0, 0, 0], ["Ca", "4b", 0, 0.25, 0.625], ["O", "16f", 0.1488, 0.0456, 0.8233]], "relaxed_in": "r²SCAN", "starting_structure": "a calculated one from the Materials Project"}, "ground_state": {"method": "r²SCAN", "program": "dft", "energy_above_hull_meV_per_atom": 0, "magnetic_order": "none"}, "notes_on_the_results": {"notes": ["ε∞ is 7.41 and ε₀ is 11.5, and 1/ε∞ − 1/ε₀, as a mean over directions, is 0.0493. The longitudinal polar modes that screen most lie between 23 and 80 meV. One mean stands for them only roughly.", "Electrons, at Γ: the conductivity mass is 1.9, and α uses ⟨√m⟩² = 2.1. Summed over the polar modes, α is 1.19, and with a mean phonon of 48 meV the length √(ħ/2mω) is 6.2 Å. The polaron is bound by 58.2 meV, and its mass is 2.4. With the band's anisotropy, the coupling is taken to add to the polaron's mass as α = 1.38 would in a round band. By direction and band, the masses run from about 1.4 to 4.9 or more, so one mass stands for them only roughly.", "Holes, at the zone-boundary point k = (0.5, 0, 0.5): the conductivity mass is 3.5, and α uses ⟨√m⟩² = 5.5. Summed over the polar modes, α is 1.95, and with a mean phonon of 48 meV the length √(ħ/2mω) is 3.8 Å. The polaron is bound by 96.5 meV, and its mass is 6.0. With the band's anisotropy, the coupling is taken to add to the polaron's mass as α = 2.62 would in a round band. By direction and band, the masses run from about 2.0 to 97 or more, so one mass stands for them only roughly. So heavy a carrier, with so short a length, may really be a small polaron, which this model doesn't describe. Another valley at Γ, 0.10 eV further from the gap, is left out.", "With so narrow a calculated gap, ε∞ and a light band's mass can be far off, and the polarons' values with them.", "The remaining notes are on the crystal's structure and ground state.", "Learned potentials relaxed some other structures of this formula and put them higher, and DFT didn't calculate them, so one may still be lower."]}, "run_times": {"this_property": ["r²SCAN DFPT Γ-point phonons, permittivity and Born charges with their ground state (14 atoms, 128 k-points, further k-points of its own for the field's response): 41 s on 16 vCPUs (AMD EPYC).", "r²SCAN single point with band energies, 3 runs (14 atoms, 4×4×4 k-mesh): from 9 s (bands at 3 k-points) to 16 s (bands at 49 k-points) on 4 vCPUs (AMD EPYC), summing to 34 s.", "r²SCAN single point with band energies (14 atoms, 4×4×4 k-mesh, bands at 189 k-points): 11 s on 16 vCPUs (AMD EPYC).", "Together these used 16 vCPU-minutes."]}}